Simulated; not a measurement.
{"formula": "ScPd3Zn2", "space_group": "Cmmm", "property": "optical response and colour of a metal", "method": {"name": "r²SCAN", "program": "dft", "known_error": "In our tests on 21 metals, its reflectance near 633 nm missed the measured one by 4 percentage points in the median, but by 19 to 28 in copper, TiN and AuAl₂, and in an earlier test by 38 in VN."}, "notes": ["The spectrum is that of independent particles, without local fields or spin–orbit coupling. The free electrons' damping isn't calculated, but taken as 0.1 eV. The transitions between bands are smeared by 0.1 eV, and their lifetimes, which would smooth peaks and dips, are left out.", "A reflectance is a flat surface's at normal incidence, and the colour is that of its mirror reflection in daylight. They and ε are means over polarisations. The film is free-standing and has that mean ε, and the sunlight is AM1.5G. The sphere is far smaller than the wavelength, and a value for a range is a mean over photon energy.", "The lowest plasmon is taken as the first energy at which ε₁ rises through zero with an ε₂ under 2, or under 5 if that zero is sharp. The strongest peak of energy loss can lie far higher. Over 8 eV ε₁ often grazes zero, so the plasmon can be many eV wide, and another zero could have counted. Its energy hasn't been tested against measurement."], "structure": {"cell": {"a": 4.111, "b": 12.174, "c": 3.607}, "sites": [["Sc", "2a", 0, 0, 0], ["Pd", "2c", 0.5, 0, 0.5], ["Pd", "4j", 0, 0.1698, 0.5], ["Zn", "4i", 0, 0.3309, 0]], "relaxed_in": "r²SCAN", "starting_structure": "a calculated one, made by putting other elements into a structure from the Materials Project or the Crystallography Open Database and relaxing it with the learned potential PET-OMat"}, "values": {"unscreened_plasma_energy_of_free_electrons_eV": 4.3, "least_unscreened_plasma_energy_over_polarisations_eV": 2.73, "polarisation_of_plasmon_and_onset": "along c", "lowest_plasmon_eV": 11.57, "interband_onset_eV": null, "reflectance_percent": {"450 nm": 49, "550 nm": 55, "633 nm": 54, "650 nm": 54}, "permittivity_at_633_nm": {"ε1": 2.3, "ε2": 21}, "interband_ε2": {"0.5 eV": 64, "0.75 eV": 37, "1 eV": 27, "1.25 eV": 23, "1.5 eV": 24, "2 eV": 21, "3 eV": 15, "5 eV": 7.7}, "colour_CIELAB": {"L*": 79, "a*": -1, "b*": 5, "C*": 5}, "sunlight_absorbed_by_an_opaque_piece_percent": 42, "daylight_through_a_10_nm_film_percent": 23, "width_of_hyperbolic_range_eV": 0.0, "absorption_of_a_small_sphere_in_water_um2_per_um3": {"400 to 700 nm": 15, "700 to 1350 nm": 5.3}, "mean_interband_ε2_from_800_to_2500_nm": 32}, "ground_state": {"method": "r²SCAN", "program": "dft", "energy_above_hull_meV_per_atom": 15, "magnetic_order": "none"}, "notes_on_the_results": {"notes": ["The free electrons' plasma energy is 4.30 eV (3.8 along a, 2.7 along b and 5.8 along c). The plasmon is given for light polarised along c, where the crystal conducts best. That polarisation's ε₁ first rises through zero at 1.77 eV, but with an ε₂ of 16 that is too damped to count as a plasmon. The lowest zero that is sharp, or has little loss, is the plasmon at 11.57 eV.", "For light polarised along c, the ε₂ of the transitions between bands is already over 1 at 0.3 eV, the lowest energy that is looked at, so no onset is given. A clear window, in which it stays under 1 just above the plasmon, is looked for only where the plasmon lies under 5 eV.", "At 633 nm, by axis, ε is −5.8 + 17i along a, 9.1 + 30i along b and 3.7 + 15i along c. Depending on the polarisation, it reflects 59% along a, 57% along b and 45% along c, a contrast of 13 points by the unrounded values.", "The absorption of a small sphere of it in water has no strong, clear peak between 0.5 and 5 eV, but rises to 68 μm² per μm³ by 5 eV. The sphere's plasmon needs ε₁ near −3.5 and a small ε₂.", "From 0.39 eV to 2.47 eV, ε₁ is negative for one polarisation and positive for another, and that is the widest of several such stretches. But to count as hyperbolic it has to be larger in size than ε₂ in both, and no such range is 0.05 eV wide. Within that stretch it comes nearest at 1.30 eV, where ε is −5.5 + 33i along a, 17 + 25i along b and −9.6 + 14i along c."]}, "run_times": {"this_property": ["r²SCAN single point with independent-particle optics (6 atoms, 648 k-points, 96 bands, k·p interpolation between the k-points): 86 s on 4 vCPUs (AMD EPYC)."]}}